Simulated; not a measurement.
{"formula": "Cs2RuCl5F", "space_group": "I4mm", "property": "Bader charges", "method": {"name": "r²SCAN+rVV10, with Bader's analysis of the density", "program": "our DFT code", "known_error": "In our tests on over 100 crystals, our DFT code's and VASP's mean charges of an element differed by 0.01 e in the median, and by about 0.3 e at most, in perchlorates, where our DFT code's match a calculation with all the electrons."}, "notes": ["A Bader charge is not an oxidation state: in a salt it's usually smaller, and in an alloy it also counts how the atoms share the space.", "Our own script averages the atoms' charges, and gives any maximum of the density on a bond between two like atoms of a non-metal or metalloid to those atoms.", "The remaining notes are on the crystal's structure and ground state.", "Without a U, the gap in r²SCAN+rVV10 of a compound with moments on an open d shell can be several times too narrow.", "r²SCAN+rVV10 can choose the wrong magnetic order, or give one to a crystal that really has none."], "caution": "The crystal's structure or ground state is in some doubt; see the notes after the results.", "structure": {"cell": {"a": 7.147, "c": 9.915}, "sites": [["Cs", "4b", 0, 0.5, 0], ["Ru", "2a", 0, 0, 0.2475], ["Cl", "2a", 0, 0, 0.0156], ["Cl", "8c", 0.233, 0.233, 0.2509], ["F", "2a", 0, 0, 0.4393]], "relaxed_in": "r²SCAN+rVV10", "starting_structure": "a calculated one from the Alexandria database"}, "values": {"mean_charges_e": {"Cs": 0.88, "Ru": 1.58, "Cl": -0.54, "F": -0.62}, "mean_basin_volumes_Å3": {"Cs": 35.6, "Ru": 12.1, "Cl": 29.5, "F": 17.9}}, "ground_state": {"method": "r²SCAN+rVV10", "program": "our DFT code", "energy_above_hull_meV_per_atom": 11, "magnetic_order": "antiferromagnetic"}, "notes_on_the_results": {"notes": ["The remaining notes are on the crystal's structure and ground state.", "The ground state leaves out spin–orbit coupling, which is strong on Ru, and can change or remove the moments, and with them the order and any gap."]}, "run_times": {"this_property": ["Our DFT code, r²SCAN+rVV10 single point with Bader charges (18 atoms, 72 k-points, spin-polarised): 79 s on 16 vCPUs (Intel Xeon)."]}}